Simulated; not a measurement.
{"formula": "CaHgO2", "space_group": "R-3m", "property": "lattice thermal conductivity", "of": {"temperature_K": 300}, "method": {"name": "the phonons' Boltzmann equation with three-phonon, four-phonon and isotope scattering, and wave-like tunnelling between branches, on forces from r²SCAN", "program": "The DFT code, phono3py 4.13 and FourPhonon 1.3, with our own scripts for the force constants", "known_error": "In our test of r²SCAN near 300 K on 44 crystals that are bonded in three dimensions, it lay typically 13% above single crystals' measured values and 50% above polycrystals', and one in ten was off by a factor of 2."}, "notes": ["The conductivity is a mean over directions, for the perfect lattice as it is at 0 K, whether or not that survives to this temperature.", "The force constants were fitted to the forces in 108 randomly displaced supercells, with Born charges found by perturbation theory with r²SCAN.", "The strongest bonds set the cubic forces' share, which says little of a loosely held atom.", "The carriers' medians are weighted by the heat that each mode carries, and that of the free path needn't be the product of the other two. These medians follow whichever modes still carry the heat, so more scattering can raise them.", "Branches are counted from the lowest at each wavevector.", "The phonons' mesh has 3,969 wavevectors, and a listed mode's share of the heat is that of all its equivalent wavevectors together. The modes nearest Γ also stand for the longer waves that the mesh misses, so their shares, and those of the lowest frequencies, depend on the mesh.", "Tunnelling between branches is in the conductivity, and is left out of the shares of the heat and of the medians.", "The grains' walls are taken to scatter every phonon. The values by axis within one grain include tunnelling.", "The crystal is taken as perfectly ordered, and any mixing of its elements on one kind of site, as in a solid solution, would usually lower the conductivity, and greatly if their masses differ widely.", "Wavevectors q are in the reciprocal axes of the conventional cell.", "The values leave out spin–orbit coupling.", "The remaining notes are on the crystal's structure and ground state.", "The gap in r²SCAN is typically 20 to 30% too narrow, by our tests."], "values": {"conductivity_W_per_m_K": 17, "conductivity_by_axis_W_per_m_K": {"a": 14, "b": 14, "c": 22}, "isotopically_pure_conductivity_W_per_m_K": 17, "conductivity_in_100_nm_grains_W_per_m_K": 10, "conductivity_by_axis_within_one_100_nm_grain_W_per_m_K": {"a": 9.5, "b": 9.5, "c": 12}, "frequency_below_which_heat_is_carried_in_100_nm_grains_cm-1": {"50%": 83, "90%": 212}, "percent_of_heat_by_the_lowest_three_branches_in_100_nm_grains": 53, "lattice_thermal_diffusivity_mm2_per_s": 8.4, "isochoric_heat_capacity_MJ_per_m3_K": 2.0, "heat_carriers": {"median_free_path_nm": 53, "median_speed_km_per_s": 2.9, "median_lifetime_ps": 20, "percent_of_heat_capacity_that_carries_half_the_heat": 3.7}, "frequency_below_which_heat_is_carried_cm-1": {"50%": 59, "90%": 191}, "percent_of_heat_by_frequency_cm-1": {"0 to 25": 12, "25 to 50": 31, "50 to 75": 16, "75 to 100": 10, "100 to 125": 4, "125 to 150": 6, "150 to 175": 8, "175 to 200": 5, "200 to 225": 3, "225 to 250": 2, "over 250": 4}, "percent_of_heat_by_branch": {"1": 21, "2": 21, "3": 25, "4": 15, "5": 12, "6": 3, "7 to 12": 3}, "modes_that_carry_the_most_heat": [{"branch": 3, "at": "q = (1/21, 0, 1/3)", "equivalent_wavevectors": 6, "frequency_cm-1": 38, "speed_km_per_s": 5.8, "lifetime_ps": 55, "percent_of_heat": 1.8}, {"branch": 3, "at": "q = (0, 1/21, 1/3)", "equivalent_wavevectors": 6, "frequency_cm-1": 38, "speed_km_per_s": 5.8, "lifetime_ps": 53, "percent_of_heat": 1.7}, {"branch": 3, "at": "q = (1/21, 0, 0)", "equivalent_wavevectors": 6, "frequency_cm-1": 19, "speed_km_per_s": 3.6, "lifetime_ps": 130, "percent_of_heat": 1.6}, {"branch": 2, "at": "q = (1/21, 0, 0)", "equivalent_wavevectors": 6, "frequency_cm-1": 11, "speed_km_per_s": 2.1, "lifetime_ps": 370, "percent_of_heat": 1.5}, {"branch": 2, "at": "q = (1/21, 2/21, 1/3)", "equivalent_wavevectors": 12, "frequency_cm-1": 32, "speed_km_per_s": 3.3, "lifetime_ps": 98, "percent_of_heat": 1.4}, {"branch": 2, "at": "q = (1/21, 0, 1/3)", "equivalent_wavevectors": 6, "frequency_cm-1": 19, "speed_km_per_s": 2.9, "lifetime_ps": 140, "percent_of_heat": 1.1}, {"branch": 3, "at": "q = (1/21, 1/21, 1/3)", "equivalent_wavevectors": 12, "frequency_cm-1": 42, "speed_km_per_s": 4.7, "lifetime_ps": 34, "percent_of_heat": 1.1}, {"branch": 2, "at": "q = (2/21, 1/21, 1/3)", "equivalent_wavevectors": 12, "frequency_cm-1": 33, "speed_km_per_s": 3.0, "lifetime_ps": 88, "percent_of_heat": 1.1}], "heat_capacity_weighted_anharmonic_linewidth_percent_of_frequency": 2.2, "cubic_forces_at_classical_thermal_displacements_percent_of_harmonic": 19, "four_phonon_percent_of_heat_carrying_phonons_scattering": 6, "tunnelling_percent_of_conductivity": 1}, "structure": {"cell": {"a": 3.575, "c": 18.699}, "sites": [["Ca", "3a", 0, 0, 0], ["Hg", "3b", 0, 0, 0.5], ["O", "6c", 0, 0, 0.3949]], "relaxed_in": "r²SCAN", "starting_structure": "a calculated one from the Materials Project"}, "ground_state": {"method": "r²SCAN", "program": "dft", "energy_above_hull_meV_per_atom": 0, "magnetic_order": "none"}, "notes_on_the_results": {"notes": ["The conductivity would be 8% higher without four-phonon scattering, and 6% lower in the relaxation-time approximation.", "Our own correction for the longest sound waves, which phono3py's mesh samples poorly, gives 5% of the conductivity.", "By the fitted force constants, the lowest optical mode at Γ is 119 cm⁻¹, moving the atoms mostly perpendicular to c, with 56% of its kinetic energy on Ca, 26% on Hg and 19% on O; and the lowest mode of the waves that double the cell, at q = (0, 0, 3/2), is 29 cm⁻¹, moving the atoms mostly perpendicular to c, with 55% of its kinetic energy on Ca and 45% on O. Under 40 cm⁻¹ the fit can be off by tens of cm⁻¹, and can hide a weak instability. A mode can be low because its atoms are heavy, so these shares needn't show which atom is held most loosely.", "A separate calculation of its harmonic spectrum, by frozen waves, found no imaginary mode at its own wavevectors."]}, "run_times": {"this_property": ["Drawing of randomly displaced supercells: 1 s on 4 vCPUs (Intel Xeon).", "r²SCAN single point, 110 runs: from 6 s (16 atoms, 2×2×2 k-mesh) to 22 s (32 atoms, 8 k-points) on 4 vCPUs (AMD EPYC), summing to 21 min.", "r²SCAN single point, 2 runs (32 atoms, 18 k-points): 8 to 11 s each on 16 vCPUs (AMD EPYC).", "r²SCAN DFPT permittivity and Born charges with their ground state (4 atoms, 196 k-points, further k-points of its own for the field's response): 9 s on 4 vCPUs (Intel Xeon 6975P-C).", "phono3py and FourPhonon, phonon Boltzmann transport with three-phonon scattering and randomly sampled four-phonon processes, after a fit of force constants to given forces (4 atoms, 3,969 three-phonon q-points): 2.8 min on 16 vCPUs (AMD EPYC).", "Together these used 2.2 vCPU-hours."]}}